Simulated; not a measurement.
{"formula": "Sr3Fe2O5Cl2", "space_group": "I4/mmm", "property": "infrared spectrum", "method": {"name": "r²SCAN+U (U = 2.5 eV on Fe), from the harmonic vibrations at Γ and the Born charges, with those charges from Berry phases, and with the electronic permittivity in HSE06", "program": "dft", "known_error": "In our tests of r²SCAN on 200 measured infrared and Raman lines of 41 crystals, half of the frequencies were within 1.6% and nine in ten within 7%, soft ones worst, but no intensity was compared with a measurement; none of those tests was on a magnet."}, "notes": ["In our tests HSE06's electronic permittivity was 5% below the measured one in MnO, and 7 to 25% below PBEsol+U's in four oxides.", "By symmetry, the optical modes are 4A1g + B1g + 5Eg, seen in Raman spectra alone; 5A2u + 6Eu, seen in infrared spectra alone; and B2u, seen in neither.", "Only a few kinds of bond are examined in naming a mode's motion, so it may also stretch others.", "The magnetic order has less symmetry than the atoms, and the modes are averaged over its domains, so any splitting that it causes is left out.", "The lines are at their harmonic, transverse frequencies. Stability away from Γ wasn't calculated. Intensities are areas, averaged over directions and for a mole of the formula as it's written. A relative one has the largest as 100, and is null where symmetry forbids the line. Brackets give the direction of the field that is absorbed. Only the main shares of the kinetic energy are given.", "The remaining notes are on the crystal's structure and ground state.", "In our tests on oxides, the gap in r²SCAN with a U missed measured ones by 0.5 eV on average, and was about as often too wide as too narrow.", "r²SCAN+U can choose the wrong magnetic order, or give one to a crystal that really has none."], "structure": {"cell": {"a": 3.953, "c": 23.923}, "sites": [["Sr", "2a", 0, 0, 0], ["Sr", "4e", 0, 0, 0.1559], ["Fe", "4e", 0, 0, 0.4215], ["O", "2b", 0, 0, 0.5], ["O", "8g", 0, 0.5, 0.0894], ["Cl", "4e", 0, 0, 0.2959]], "relaxed_in": "r²SCAN+U (U = 2.5 eV on Fe)", "starting_structure": "a measured one from the Crystallography Open Database"}, "values": {"infrared_active_lines": 11, "strongest_line_cm-1": 290, "its_intensity_km_per_mol": 3712, "total_intensity_km_per_mol": 8265, "highest_polar_longitudinal_frequency_cm-1": 793, "lines": [{"frequency_cm-1": 72, "symmetry": "Eg", "relative_intensity": null, "raman_active": true, "kinetic_energy": "Sr 60%"}, {"frequency_cm-1": 79, "symmetry": "Eu (⊥ c)", "relative_intensity": 7, "raman_active": false, "kinetic_energy": "Sr 90%"}, {"frequency_cm-1": 103, "symmetry": "A2u (∥ c)", "relative_intensity": 8, "raman_active": false, "kinetic_energy": "Cl 49%, Sr 48%"}, {"frequency_cm-1": 113, "symmetry": "A1g", "relative_intensity": null, "raman_active": true, "kinetic_energy": "Sr 67%, Cl 23%"}, {"frequency_cm-1": 146, "symmetry": "Eu (⊥ c)", "relative_intensity": 0, "raman_active": false, "kinetic_energy": "Cl 44%, Fe 26%, O 22%"}, {"frequency_cm-1": 162, "symmetry": "A2u (∥ c)", "relative_intensity": 0, "raman_active": false, "kinetic_energy": "Fe 47%, Sr 22%, Cl 22%"}, {"frequency_cm-1": 171, "symmetry": "Eg", "relative_intensity": null, "raman_active": true, "kinetic_energy": "Fe 45%, Cl 38%"}, {"frequency_cm-1": 177, "symmetry": "Eu (⊥ c)", "relative_intensity": 14, "raman_active": false, "kinetic_energy": "Sr 48%, Cl 34%"}, {"frequency_cm-1": 182, "symmetry": "A2u (∥ c)", "relative_intensity": 5, "raman_active": false, "kinetic_energy": "Sr 78%"}, {"frequency_cm-1": 193, "symmetry": "Eg", "relative_intensity": null, "raman_active": true, "kinetic_energy": "Cl 49%, Sr 34%"}, {"frequency_cm-1": 207, "symmetry": "A1g", "relative_intensity": null, "raman_active": true, "kinetic_energy": "Cl 77%, Sr 17%"}, {"frequency_cm-1": 234, "symmetry": "B2u", "relative_intensity": null, "raman_active": false, "kinetic_energy": "O 100%"}, {"frequency_cm-1": 243, "symmetry": "Eu (⊥ c)", "relative_intensity": 8, "raman_active": false, "kinetic_energy": "O 80%, Fe 17%"}, {"frequency_cm-1": 246, "symmetry": "B1g", "relative_intensity": null, "raman_active": true, "kinetic_energy": "O 100%"}, {"frequency_cm-1": 272, "symmetry": "A1g", "relative_intensity": null, "raman_active": true, "kinetic_energy": "Fe 67%, O 19%"}, {"frequency_cm-1": 290, "symmetry": "Eu (⊥ c)", "relative_intensity": 100, "raman_active": false, "kinetic_energy": "O 74%, Fe 23%"}, {"frequency_cm-1": 291, "symmetry": "Eg", "relative_intensity": null, "raman_active": true, "kinetic_energy": "O 76%, Fe 22%"}, {"frequency_cm-1": 380, "symmetry": "A2u (∥ c)", "relative_intensity": 19, "raman_active": false, "kinetic_energy": "O 78%, Fe 17%"}, {"frequency_cm-1": 467, "symmetry": "A1g", "relative_intensity": null, "raman_active": true, "kinetic_energy": "O 69%, Fe 28%"}, {"frequency_cm-1": 519, "symmetry": "Eg", "relative_intensity": null, "raman_active": true, "kinetic_energy": "O 97%", "motion": "stretches Fe–O"}, {"frequency_cm-1": 523, "symmetry": "Eu (⊥ c)", "relative_intensity": 49, "raman_active": false, "kinetic_energy": "O 97%", "motion": "stretches Fe–O"}, {"frequency_cm-1": 769, "symmetry": "A2u (∥ c)", "relative_intensity": 12, "raman_active": false, "kinetic_energy": "O 92%", "motion": "stretches Fe–O"}]}, "ground_state": {"method": "r²SCAN+U", "program": "dft", "energy_above_hull_meV_per_atom": 0, "magnetic_order": "antiferromagnetic"}, "notes_on_the_results": {"notes": ["The Born charges, as means over directions and each element's atoms, are 2.46 for Sr, 3.63 for Fe, −2.38 for O and −1.35 for Cl. A line's dipole needn't follow from the mean Born charges, since their principal values run from 2.52 to 4.19 for Fe and from −3.78 to −1.63 for O."]}, "run_times": {"this_property": ["r²SCAN+U finite-difference Γ-point phonons with their ground state (24 atoms, 48 k-points, spin-polarised): 7.1 min on 16 vCPUs (AMD EPYC).", "r²SCAN+U single point with Berry-phase polarisation, 17 runs (24 atoms, 6×6×6 k-mesh, spin-polarised): 24 s to 1.8 min each on 16 vCPUs (AMD EPYC), summing to 19 min.", "HSE06 single point (24 atoms, 24 k-points, spin-polarised): 58 s on 16 vCPUs (AMD EPYC).", "HSE06 DFPT permittivity and Born charges with their ground state (24 atoms, 24 k-points, further k-points of its own for the field's response, spin-polarised): 6.4 min on 32 vCPUs (AMD EPYC).", "Together these used 11 vCPU-hours."]}}